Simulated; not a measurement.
{"formula": "CuGaCl4", "space_group": "P-42c", "property": "Pockels effect", "method": {"name": "r²SCAN perturbation theory for χ⁽²⁾, the Raman tensors, the Born charges and the vibrations at Γ, in a clamped cell at 0 K and at low optical frequency", "program": "The DFT code, with our own scripts for combining those by Veithen, Gonze and Ghosez's formula", "known_error": "In our tests on ten bulk crystals with gaps over 1.5 eV in r²SCAN, a main entry was typically 16% from the measured one and 0.6 to 1.3 times it, but three or four times off against films of AlN and GaN, and other entries were rougher."}, "notes": ["r is in Voigt's notation, with x, y and z along a, b and c. Symmetry gives the entries that aren't listed, and all change sign in the inverted crystal.", "Each largest value is over all polarisations of the light and directions of the field. The field's sense, which isn't given, is the one that makes r positive, and its parts' signs follow that.", "A field E changes the refractive index n by −n³rE/2.", "Copper's filled 3d levels lie too high in r²SCAN, which often makes the gap far too narrow, so the electrons' response may be several times too large.", "The remaining notes are on the crystal's structure and ground state.", "r²SCAN puts Cu's and Ag's filled d levels too high, so such a compound's gap is typically 1 to 2 eV too narrow, and can close."], "structure": {"cell": {"a": 5.43, "c": 10.141}, "sites": [["Cu", "2e", 0, 0, 0], ["Ga", "2b", 0.5, 0, 0.25], ["Cl", "8n", 0.2358, 0.2665, 0.6261]], "relaxed_in": "r²SCAN", "starting_structure": "a measured one from the Crystallography Open Database"}, "values": {"largest_r_pm_per_V": 3.43, "largest_n3r_pm_per_V": 19.7, "largest_n3r_over_the_permittivity_along_the_field_pm_per_V": 4.33, "of_the_largest_r": {"light_polarised": "at θ = 47° from z and φ = 45° from x", "field": "at θ = 74° from z and φ = 45° from x", "electrons_part_pm_per_V": -0.12, "ions_part_pm_per_V": 3.55, "clamped_permittivity_along_the_field": 4.6, "vibrations_that_give_most": [{"frequency_cm-1": 58, "part_pm_per_V": 1.56, "kinetic_energy": "69% on Cl and 23% on Cu"}, {"frequency_cm-1": 210, "part_pm_per_V": 1.21, "kinetic_energy": "73% on Cl and 18% on Cu"}]}, "r_pm_per_V": {"r41": -3.31, "r63": -1.75}, "electrons_parts_pm_per_V": {"r41": 0.11, "r63": 0.12}, "ions_parts_pm_per_V": {"r41": -3.42, "r63": -1.87}, "refractive_indices_for_light_polarised": {"across c": 1.758, "along c": 1.827}}, "ground_state": {"method": "r²SCAN", "program": "dft", "energy_above_hull_meV_per_atom": 0, "magnetic_order": "none"}, "notes_on_the_results": {"notes": ["The electrons' response keeps r²SCAN's own gap, which is about 2.3 eV on its k-mesh, though a mesh can miss the band edges. The cell is clamped, as above its acoustic resonances, so the part that a piezoelectric strain adds is left out.", "The product n³r is largest for about the same light and field as r.", "The ratio of n³r to the clamped permittivity along the field is largest for about the same light and field as r."]}, "run_times": {"this_property": ["r²SCAN DFPT Raman tensors and χ⁽²⁾ with their ground state (12 atoms, 75 k-points, further k-points of its own for the field's response): 1.7 min on 16 vCPUs (Intel Xeon).", "r²SCAN DFPT Γ-point phonons, permittivity and Born charges with their ground state (12 atoms, 75 k-points, further k-points of its own for the field's response): 62 s on 16 vCPUs (Intel Xeon).", "Together these used 44 vCPU-minutes."]}}